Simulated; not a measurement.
{"formula": "Cd5GeCl12", "space_group": "C2/m", "property": "band gap", "method": {"name": "HSE06, without phonons or spin–orbit coupling, but for the values that name the coupling", "program": "dft", "known_error": "In our tests on 31 oxides and halides of Zn, Cd, Ga, In, Ge, Sn or Sb, HSE06's gap was nearly always narrower than the measured one, by 0.55 eV on average."}, "notes": ["Whether the gap is direct is left open, since the calculated cell is nearly 3 copies of a smaller one, whose bands it folds together."], "values": {"band_gap_eV": 3.97, "gap_type": null, "least_direct_gap_eV": null, "band_gap_with_spin_orbit_eV": 3.97}, "structure": {"cell": {"a": 6.653, "b": 11.524, "c": 11.854, "beta": 100.78}, "sites": [["Cd", "2a", 0, 0, 0], ["Cd", "4g", 0, 0.3334, 0], ["Cd", "4h", 0, 0.1667, 0.5], ["Ge", "2d", 0, 0.5, 0.5], ["Cl", "4i", 0.2034, 0, 0.6247], ["Cl", "4i", 0.3745, 0, 0.1231], ["Cl", "8j", 0.1258, 0.1666, 0.8772], ["Cl", "8j", 0.2106, 0.3309, 0.6247]], "relaxed_in": "r²SCAN+rVV10", "starting_structure": "a calculated one from the Alexandria database"}, "ground_state": {"method": "r²SCAN+rVV10", "program": "dft", "energy_above_hull_meV_per_atom": 18, "band_gap_eV": 3.3, "magnetic_order": "none"}, "notes_on_the_results": {"notes": ["Spin–orbit coupling doesn't change the gap in r²SCAN on this structure, and so is taken not to change HSE06's."]}, "run_times": {"this_property": ["HSE06 single point with band energies (18 atoms, 12 k-points, bands at 5 k-points): 25 s on 16 vCPUs (Intel Xeon).", "r²SCAN single point (18 atoms, 24 k-points): 13 s on 4 vCPUs (Intel Xeon).", "r²SCAN single point (18 atoms, 108 k-points): 12 s on 16 vCPUs (Intel Xeon).", "r²SCAN single point with band energies, 2 runs (18 atoms, 24 k-points): 6 s (bands at 20 k-points) and 23 s (bands at 77 k-points) on 16 vCPUs (Intel Xeon).", "r²SCAN+SOC single point with band energies (18 atoms, 24 k-points, with a search for the band edges over many further k-points): 17 s on 16 vCPUs (AMD EPYC).", "Together these used 23 vCPU-minutes.", "Of these, the runs added for a study of the band edges with spin–orbit coupling (methods run: r²SCAN, r²SCAN+SOC) used 16 vCPU-minutes.", "A calculation may also rest on runs that weren't added for it."]}}